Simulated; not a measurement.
{"material": "A free film of antipolar orthorhombic (Pbca) HfO2 with (211) faces, 5 layers of cations thick, at -3% biaxial strain, bare", "series": ["A free film of antipolar orthorhombic (Pbca) HfO2 with (211) faces, 5 layers of cations thick, bare. What changes is the strain.", "A free film of HfO2 with faces that come from the fluorite cube's {111}, 5 layers of cations thick, at -3% biaxial strain, bare. What changes is the phase and its face.", "A free film of a compound in the phase antipolar orthorhombic (Pbca) with (211) faces, 5 layers of cations thick, at -3% biaxial strain, bare. What changes is the compound."], "method": "Plane-wave PAW DFT in VASP 6.6.1, with static nuclei and a 600 eV cutoff, on a neutral periodic film of Hf40O80 with 14 Å of vacuum and a dipole correction. It was cut from the crystal's r²SCAN+rVV10 structure (indexed on a cell of 9.976, 5.215 and 5.042 Å at 90.0°, 90.0° and 90.0°), with a face of 7.036 × 11.965 Å at 88.9°. Energies are on a 1×1 k-mesh that is shifted off Γ. Levels are on a 2×2 one with Γ, which can miss a band's edge, and so are HSE06's energies, as differences from r²SCAN+rVV10's. One-shot HSE06 is HSE06's energy and levels on r²SCAN+rVV10's orbitals, without self-consistency. There is no vibrational energy, substrate or electrode. The learned potential PET-MAD, with an electrostatic term of ours, relaxed 392 arrangements of a face on 1 cut between the layers of cations, with the inside held, and then 26 whole films. It also relaxed 7 starts made from the forms that like films take at another thickness or strain, in a smaller cell or in a like compound. With steps from PET-MAD, r²SCAN+rVV10 relaxed 3 structures, and this is the lowest that keeps the phase. The others ended +0.08 and +0.17 eV from it. No larger cell was searched, and no other phase unless this film or a like one fell into it. Every atom was free, with no symmetry. The other functionals' values are single points on that structure and on its crystal's. By our own marks, a film keeps its phase if at most a twentieth of its middle layers' bonds break, as few are new, and as vectors they lie within 0.35 Å of the crystal's on average. A bond that moves by over 1.2 Å counts as broken.", "known_errors": ["r²SCAN+rVV10's bare surface energies, as means over Wulff shapes, against 17 measured on oxides, nearly all by calorimetry on powders: 28% off on average (our mark is 25%), and 7 are too large in size; the changes between them are 79% off (mark 50%), and 37 of 49 go the right way. This missed our marks. The measurements disagree too: monoclinic ZrO2 has 3.45 J/m² by its heat of solution (Radha et al., 2009), and 1.93 by that of adsorbing water (Drazin and Castro, 2015).", "r²SCAN+rVV10's shifts of the outer atoms, against 18 from diffraction on TiO2, Al2O3, MgO and ZnO: 64% off on average (our mark is 40%), and 12 are too large in size; 16 of 18 have the right sign. This missed our marks.", "The crystals' ionisation energies in HSE06, one-shot or self-consistent, against 9 from photoemission on oxides and GaN: 7% off on average (our mark is 10%), and 3 are too large in size; the changes between them are 71% off (mark 50%), and 24 of 27 go the right way. This missed our marks.", "A search with twice the effort, from another seed, found a lower form, by over 0.02 J/m², in 0 of 40 bare films that keep their phase. The largest gain was 0.00 J/m², or 0% of their mean surface energy.", "The records give the forms so found, but a film with no such start may have missed as much.", "In PBEsol, Quantum ESPRESSO's energies for each area differ from VASP's by 1.1% on average, in 82 of our bare films.", "On average over the 348 of our bare HfO2 films that had both, one-shot HSE06 differs from self-consistent HSE06 by 0.3% in the energy for each area, +0.05 eV (+0.6%) in the ionisation energy and +0.13 eV (+2.5%) in the gap.", "Another code, our DFT code, with its own PAW files, puts the polar, antipolar and tetragonal crystals' r²SCAN+rVV10 energies over the monoclinic's within 2.1 meV per cation of VASP's, and within 3.5%."], "thickness_at_the_crystal's_density_nm": 1.5, "r²SCAN+rVV10_phase": "Of the 106 bonds that its middle has as cut, it has broken 0, and it has made 0 new. As vectors they lie 0.03 Å from the crystal's. The coordination there is 6.8. So it keeps its phase.", "energies": {"about": "The film's energy over that of its crystal under the same strain, for the area of its two faces, so it's their mean.", "surface_energy_J_per_m2": {"r²SCAN+rVV10": 1.464, "r²SCAN": 1.183, "PBEsol": 1.114, "LDA": 1.386, "one-shot HSE06": 1.042, "spread_as_percent_of_the_main_value": 29}, "the_compound's_usual_phase": "monoclinic (P2₁/c)", "the_film's_energy_over_that_phase's_crystal_meV_per_cation": {"r²SCAN+rVV10": 498.7, "r²SCAN": 458.0, "PBEsol": 421.3, "LDA": 438.9, "one-shot HSE06": 425.5}, "its_own_crystal's_part_of_that_meV_per_cation": {"r²SCAN+rVV10": 114.3, "r²SCAN": 147.1, "PBEsol": 128.7, "LDA": 74.8, "one-shot HSE06": 151.9}}, "r²SCAN+rVV10_stress": {"about": "The film's stress beyond its crystal's, as the mean of its two faces. It's positive where a face would shrink, and x is along the cell's first axis.", "surface_stress_N_per_m": {"xx": 5.03, "yy": 4.93, "xy": 0.43}, "the_crystal's_own_GPa": {"xx": -15.25, "yy": -15.6, "xy": -1.35}}, "levels_eV": {"the_top's_vacuum_over_the_bottom's": {"r²SCAN+rVV10": 0.0, "r²SCAN": 0.0, "PBEsol": 0.0, "LDA": 0.0}, "about_the_edges": "Against the vacuum beside each face. The film's own edges are its last filled and first empty levels, wherever in the film they lie. The crystal's edges are those of the bulk, placed by the mean potential at the middle layers' cations, so they leave out surface states and confinement.", "the_film's_own_edges": {"r²SCAN+rVV10": {"top": {"ionisation_energy": 7.31, "electron_affinity": 2.97}, "bottom": {"ionisation_energy": 7.31, "electron_affinity": 2.97}, "gap": 4.33}, "one-shot HSE06": {"top": {"ionisation_energy": 8.05, "electron_affinity": 2.51}, "bottom": {"ionisation_energy": 8.05, "electron_affinity": 2.51}, "gap": 5.55}}, "the_crystal's_edges": {"r²SCAN+rVV10": {"top": {"ionisation_energy": 7.86, "electron_affinity": 2.99}, "bottom": {"ionisation_energy": 7.86, "electron_affinity": 2.99}, "gap": 4.87}, "one-shot HSE06": {"top": {"ionisation_energy": 8.62, "electron_affinity": 2.52}, "bottom": {"ionisation_energy": 8.62, "electron_affinity": 2.52}, "gap": 6.1}}}, "r²SCAN+rVV10_structure": {"about": "Coordinations are Hoppe's effective ones, with their weighted bond lengths. An anion's charge is Bader's, with its hydrogens'. A face's anions are those down to 1.2 Å under its outer layer of cations.", "space_group_within_0.05_A": "P-1", "its_cut_leaves_two_like_faces": true, "the_crystal": {"coordination": 6.8, "bond_A": 2.108, "bader_charge_e": 2.65, "anions": ["8 O on 3 cations at 2.08 Å, -1.32 e", "8 O on 4 cations at 2.14 Å, -1.33 e"]}, "layers_of_cations_from_the_top": {"coordination": [5.8, 6.8, 6.8, 6.8, 5.8], "bond_A": [2.09, 2.107, 2.107, 2.107, 2.09], "bader_charge_e": [2.63, 2.65, 2.65, 2.65, 2.63]}, "spacings_between_them_A": [3.024, 3.012, 3.012, 3.024], "their_changes_from_the_crystal's_percent": [0.6, 0.2, 0.2, 0.6], "each_face's_anions_and_any_foreign_ones_inside": {"top": ["3 O on 2 cations at 1.98 Å, -1.25 e", "8 O on 3 cations at 2.12 Å, -1.33 e", "4 O on 4 cations at 2.15 Å, -1.34 e"], "bottom": ["3 O on 2 cations at 1.98 Å, -1.25 e", "8 O on 3 cations at 2.12 Å, -1.33 e", "4 O on 4 cations at 2.15 Å, -1.34 e"]}, "cell_A": [[7.036, 0.0, 0.0], [0.238, 11.962, 0.0], [0.0, 0.0, 28.5]], "fractional_positions": {"O": "0.9756 0.9235 0.7547; 0.3644 0.8198 0.7485; 0.0699 0.3318 0.7466; 0.2336 0.1014 0.7447; 0.7016 0.5783 0.7403; 0.7228 0.1207 0.7389; 0.2098 0.5992 0.7368; 0.4788 0.3384 0.7241; 0.7262 0.7806 0.7205; 0.4712 0.9974 0.6914; 0.9652 0.5018 0.6869; 0.1021 0.7870 0.6781; 0.9622 0.0360 0.6777; 0.4604 0.5264 0.6777; 0.8322 0.2888 0.6747; 0.2201 0.2076 0.6676; 0.4704 0.7450 0.6504; 0.8373 0.6546 0.6417; 0.5782 0.1574 0.6415; 0.7253 0.9149 0.6392; 0.2033 0.4111 0.6361; 0.2205 0.9476 0.6310; 0.7041 0.4424 0.6259; 0.2075 0.6109 0.6137; 0.9626 0.1616 0.5960; 0.4638 0.3316 0.5836; 0.9570 0.8235 0.5835; 0.4515 0.8575 0.5743; 0.9642 0.3614 0.5740; 0.3395 0.1168 0.5698; 0.5828 0.6198 0.5694; 0.7089 0.0205 0.5620; 0.9528 0.5814 0.5441; 0.0854 0.9786 0.5361; 0.3180 0.4810 0.5356; 0.2138 0.7411 0.5334; 0.6958 0.2387 0.5306; 0.7086 0.7762 0.5233; 0.1979 0.2691 0.5208; 0.6990 0.4387 0.5092; 0.4538 0.9876 0.4908; 0.9549 0.1573 0.4793; 0.4443 0.6502 0.4768; 0.4570 0.1876 0.4694; 0.9390 0.6853 0.4666; 0.8349 0.9453 0.4645; 0.0674 0.4478 0.4639; 0.2001 0.8449 0.4560; 0.4438 0.4059 0.4380; 0.5702 0.8065 0.4306; 0.8133 0.3095 0.4302; 0.1886 0.0649 0.4261; 0.7014 0.5688 0.4258; 0.1959 0.6028 0.4165; 0.6890 0.0947 0.4164; 0.1901 0.2647 0.4041; 0.9454 0.8155 0.3863; 0.4488 0.9839 0.3741; 0.9323 0.4787 0.3690; 0.9496 0.0153 0.3640; 0.4276 0.5115 0.3608; 0.5744 0.2690 0.3585; 0.3158 0.7717 0.3583; 0.6826 0.6812 0.3497; 0.9326 0.2187 0.3324; 0.3204 0.1375 0.3254; 0.1906 0.3903 0.3223; 0.6925 0.8999 0.3223; 0.0511 0.6392 0.3219; 0.1877 0.9245 0.3131; 0.6816 0.4290 0.3086; 0.4267 0.6457 0.2795; 0.6740 0.0880 0.2759; 0.9431 0.8271 0.2633; 0.4299 0.3055 0.2611; 0.4512 0.8480 0.2597; 0.9191 0.3249 0.2553; 0.0830 0.0945 0.2535; 0.7887 0.6066 0.2516; 0.1773 0.5027 0.2453", "Hf": "0.9924 0.1862 0.7185; 0.4753 0.6876 0.7173; 0.2048 0.9301 0.7151; 0.7550 0.9511 0.7133; 0.4586 0.1673 0.7105; 0.2228 0.4395 0.7101; 0.9441 0.6684 0.7095; 0.6957 0.4374 0.7000; 0.4817 0.0096 0.6138; 0.9734 0.5140 0.6096; 0.2285 0.7770 0.6092; 0.9508 0.9961 0.6055; 0.7309 0.2710 0.6054; 0.4362 0.5016 0.6028; 0.6915 0.7621 0.6000; 0.1994 0.2586 0.5993; 0.9748 0.8366 0.5067; 0.4626 0.3414 0.5044; 0.2231 0.0993 0.5014; 0.7170 0.6034 0.5003; 0.4359 0.8230 0.4997; 0.9298 0.3271 0.4986; 0.6902 0.0850 0.4956; 0.1780 0.5898 0.4933; 0.9534 0.1677 0.4008; 0.4614 0.6642 0.4001; 0.7167 0.9247 0.3972; 0.4219 0.1553 0.3946; 0.2020 0.4303 0.3946; 0.9244 0.6494 0.3908; 0.1795 0.9123 0.3905; 0.6711 0.4167 0.3863; 0.4571 0.9889 0.3000; 0.2088 0.7579 0.2905; 0.9301 0.9868 0.2899; 0.6941 0.2591 0.2895; 0.3977 0.4752 0.2867; 0.9480 0.4962 0.2849; 0.6776 0.7388 0.2827; 0.1603 0.2401 0.2816"}}, "run_times": ["a crystal's r²SCAN+rVV10 relaxation in VASP, with steps from PET-MAD, 3 runs (12 to 24 atoms): 473 to 1,002 s each on 16 vCPUs (AMD EPYC).", "a search of the faces with the learned potential PET-MAD, 2 runs (120 atoms): 369 to 841 s each on 16 vCPUs (Intel Xeon).", "a film's r²SCAN+rVV10 relaxation in VASP, with steps from PET-MAD, 3 runs (120 atoms): 682 to 1,334 s each on 32 vCPUs (AMD EPYC, Intel Xeon).", "relaxations with the learned potential PET-MAD, 2 runs (120 atoms): 139 to 156 s each on 8 vCPUs (Intel Xeon).", "a film's single points in VASP, in r²SCAN+rVV10, r²SCAN, PBEsol and the LDA, with Bader's charges by critic2 (120 atoms): 1,965 s on 32 vCPUs (AMD EPYC).", "a film's one-shot HSE06 single point in VASP, after one in r²SCAN+rVV10 (120 atoms): 5,331 s on 32 vCPUs (AMD EPYC).", "a crystal's single points in VASP, in r²SCAN+rVV10, r²SCAN, PBEsol and the LDA, with Bader's charges by critic2, 2 runs (24 atoms): 279 to 330 s each on 8 vCPUs (AMD EPYC, Intel Xeon).", "a crystal's one-shot HSE06 single point in VASP, after one in r²SCAN+rVV10, 3 runs (24 atoms): 238 to 910 s each on 16 vCPUs (AMD EPYC, Intel Xeon).", "a crystal's single points in VASP, in r²SCAN+rVV10, r²SCAN, PBEsol and the LDA, with Bader's charges by critic2, 2 runs (12 to 24 atoms): 176 to 325 s each on 16 vCPUs (AMD EPYC).", "a crystal's one-shot HSE06 single point in VASP, after one in r²SCAN+rVV10 (12 atoms): 135 s on 8 vCPUs (AMD EPYC)."]}